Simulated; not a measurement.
{"formula": "LiGaSe2", "space_group": "Pna2_1", "property": "a calculation that gave no result", "of": "relaxed structure and ground state", "method": {"name": "r²SCAN", "program": "ABINIT 10.8.3", "in_general": "The crystal is relaxed with density functional theory in ABINIT, a plane-wave PAW code, using r²SCAN, a meta-GGA functional, with spin. DFT starts from a learned potential's guess (PET-MAD or PET-OMat) where that lies near the starting structure, and from the starting structure too where the guess goes far. A few collinear magnetic orders are tried wherever a moment survives, and the relaxation keeps the starting symmetry unless such an order lowers it. All this is at 0 K, for perfectly ordered crystals, without zero-point energy, spin–orbit coupling, a Hubbard U or long-range dispersion forces. ABINIT's PAW files are the JTH set, which was made with PBE."}, "notes": ["Its times may leave out other runs that it had begun."], "structure": {"relaxed_in": null, "starting_structure": "a measured one from the Crystallography Open Database", "before_relaxation": {"space_group": "Pna2_1", "cell": {"a": 6.832, "b": 8.237, "c": 6.535}, "sites": [["Li", "4a", 0.09, 0.122, 0], ["Ga", "4a", 0.073, 0.6259, 0.0049], ["Se", "4a", 0.0661, 0.6186, 0.3727], ["Se", "4a", 0.0936, 0.1348, 0.3884]]}}, "notes_on_the_results": {"notes": ["The electrons did not reach self-consistency."]}, "run_times": {"this_calculation": ["ABINIT, r²SCAN single point, with its SCF unconverged, 2 runs (16 atoms, 3×3×3 k-mesh, spin-polarised, light settings): 3.1 h each on 16 vCPUs (Intel Xeon).", "ABINIT, check of an input that wasn't run, unfinished: 1 s on 16 vCPUs (Intel Xeon).", "Together these used 99 vCPU-hours."]}}